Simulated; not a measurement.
{"fragment": "SiH2Br2", "formula": "SiH2Br2", "face": "Mo(111)", "about": "Part of a network of reactions for the thermal atomic layer deposition of Mo on itself. The slab was cut from the crystal at rev-vdW-DF2's lattice (a = 3.149 Å), and is 9.7 Å thick, with its lowest 50% of atoms held. In rev-vdW-DF2 its surface energy is 8% above that of the lowest face that was tried, (110). In rev-vdW-DF2's tests of this slab with Cl, CO and an adatom, a finer k-mesh than the energies' moved an energy of adsorption by up to 0.03 eV (1.5%), a wider cell (where the site was the same) by 0.010 eV (0.6%), and more held layers by 0.06 eV (3.7%), where the percentages are of those energies' mean size.", "method": "Plane-wave PAW DFT. rev-vdW-DF2 made the structures and vibrations, from starts that learned potentials proposed, and r²SCAN+rVV10, optB88-vdW and RPBE are single points on those structures. optB88-vdW is close kin to rev-vdW-DF2, so their agreement shows little, and RPBE has no dispersion, so it binds large fragments too weakly. A star marks what is adsorbed. Each fragment is alone in its cell on a clean face, where a film that grows is crowded and rough. Energies are electronic, with no zero-point energy unless they say so. The slab is Mo84, with its lowest 42 atoms held, in a cell of 1.20 nm² by 27.5 Å, with a dipole correction. Its k-mesh is 2×2 shifted for structures and 3×3 shifted for energies, which are extrapolated from a Gaussian smearing of 0.2 eV. Each energy had a search for lower electronic states. rev-vdW-DF2's also tested for a magnet, and the other methods have spin only where it found one. Free molecules and solids were relaxed in rev-vdW-DF2 too, in cells and meshes of their own, and each method has one cutoff for them and the slab. Atoms count as bonded within 1.22 times the sum of their covalent radii plus 0.1 Å, and hollows of different stacking aren't told apart. Wavenumbers are with the slab held still, so by the reduced mass the stretch of a bond to one of its atoms is too low, by up to about half where that atom is much the lighter.", "search": "The learned potential PET-MAD relaxed 112 starts, which were made by bringing the free molecule down onto the face, so a form that lies behind a barrier isn't among them. It then tried 64 changes to the lowest. Another learned potential relaxed 144 more starts. DFT relaxed 5 of the proposed structures.", "known_errors": ["Against 9 binding energies of H, O and small molecules on Ru, Rh and Ir, derived from measurements, the mean absolute error was 0.33 eV (29% of the mean size) in rev-vdW-DF2, 0.49 (43%) in r²SCAN+rVV10, 0.33 (29%) in optB88-vdW and 0.29 (25%) in RPBE. In rev-vdW-DF2, all of them were too strong. RPBE's error is mostly that of NH₃ and two alkanes, which it binds too weakly or not at all. In rev-vdW-DF2, 7 differences between them of over 0.2 eV (0.61 on average) were 25% off, and 100% had the right sign. So rev-vdW-DF2 missed our pass mark (0.2 eV and 25%, with differences under 50% off and 85% right in sign). Trends between faces are barely tested. No measured case had a halogen, a precursor or a large ligand, or was on Mo or a compound.", "A random 75 early fragments were searched again, about three times as hard and from another seed. In rev-vdW-DF2 that found a state over 0.1 eV lower (3% of a mean formation energy) in 6 of them, by at most 0.8 eV. The larger ones among them had had about 50 to 65 starts on PET-MAD, where later ones have 112."], "first_starts_that_became_something_else_on_PET-MAD": {"SiH* + 2 Br* + H*": 52, "2 Br* + 2 H* + Si*": 23, "SiHBr2* + H*": 15, "SiH2* + 2 Br*": 7, "others": 7}, "adsorption_energy_eV": {"reaction": "SiH2Br2(g) → SiH2Br2*", "rev-vdW-DF2": -0.89, "r²SCAN+rVV10": -1.02, "optB88-vdW": -0.94, "RPBE": 0.05, "range": "1.07 eV, 148% of their mean size (0.13 eV without RPBE)", "signs": "differ, but only by RPBE's"}, "formation_energy_eV": {"reaction": "2 HBr(g) + SiH4(g) → SiH2Br2* + 2 H2(g)", "rev-vdW-DF2": -2.41, "r²SCAN+rVV10": -2.61, "optB88-vdW": -2.51, "RPBE": -1.33, "range": "1.28 eV, 58% of their mean size (0.20 eV without RPBE)", "signs": "agree"}, "desorption": {"about": "Whole, by detailed balance with an ideal gas, assuming that every collision sticks with no barrier, on 15 sites a nm². It may react sooner. The adsorbate's atoms vibrate harmonically on a rigid slab, with imaginary modes and those under 50 cm⁻¹ raised to that, which understates the entropy of what is loosely bound.", "°C": [200, 300, 400], "rev-vdW-DF2_zero_point_change_on_adsorbing_eV": -0.04, "free_energy_of_adsorption_at_10_Pa_eV": {"rev-vdW-DF2": [0.32, 0.56, 0.81], "r²SCAN+rVV10": [0.19, 0.43, 0.67], "optB88-vdW": [0.26, 0.51, 0.75]}, "log10_rate_constant_per_s": {"rev-vdW-DF2": [7.2, 8.7, 9.7], "r²SCAN+rVV10": [5.8, 7.5, 8.7], "optB88-vdW": [6.6, 8.2, 9.3], "range": [1.4, 1.2, 1.0]}, "unbound_at_this_structure_or_too_weakly_bound_for_a_rate_in": ["RPBE"]}, "in_rev-vdW-DF2": {"bonded": "Br to 1 Mo (×2)", "bonds_to_the_slab_Å": {"Br1–Mo(s)": [2.83], "Br5–Mo(s)": [2.83]}, "own_bonds_Å": {"Br1–Si2": 2.27, "Si2–H3": 1.51, "Si2–H4": 1.49, "Si2–Br5": 2.27}, "bader_charge_e": -0.13, "bader_charges_e": {"Br1": -0.65, "Si2": 2.43, "H3": -0.64, "H4": -0.62, "Br5": -0.65}, "work_function_eV": {"clean": 4.27, "with_it": 3.7}, "d_band_centre_of_the_bonded_atoms_when_clean_eV": -0.09, "largest_move_of_a_slab_atom_Å": 0.04, "wavenumbers_cm-1": "19 25 35 71 77 100 117 315 379 419 496 673 741 1918 2150", "structure_Å": "Br1 0.00 0.00 2.81; Si2 0.56 -2.19 3.01; H3 -0.12 -2.98 1.91; H4 0.22 -2.59 4.40; Br5 2.81 -2.43 2.81; Mo(s) -0.02 0.56 0.03; Mo(s) 3.38 -2.39 0.03"}, "doubts": ["Some of these results are doubtful; see the notes after them."], "notes_on_the_results": {"doubts": ["In DFT 2 of its 5 starts didn't stay whole, and the lowest of those became SiH* + 2 Br* + H*, so this minimum may be a high and short-lived one, whose energy is no guide to how strongly the face binds it."]}, "run_times": ["a search for a fragment's poses with the learned potential PET-MAD (89 atoms): 990 s on 16 vCPUs (Intel Xeon).", "relaxations with a learned potential, and not DFT (89 atoms): 32 s on one shared H100.", "rev-vdW-DF2 relaxation of a slab, 6 runs (84 to 89 atoms): 71 to 1,468 s each on 16 vCPUs (AMD EPYC, Intel Xeon).", "rev-vdW-DF2 single point on a slab, with a search for lower electronic states, 3 runs (84 to 89 atoms): 73 to 2,296 s each on 16 vCPUs (AMD EPYC, Intel Xeon).", "r²SCAN+rVV10 single point on a slab, with a search for lower electronic states, 2 runs (84 to 89 atoms): 220 to 310 s each on 16 vCPUs (AMD EPYC).", "optB88-vdW single point on a slab, with a search for lower electronic states, 2 runs (84 to 89 atoms): 70 to 81 s each on 16 vCPUs (AMD EPYC).", "RPBE single point on a slab, with a search for lower electronic states, 2 runs (84 to 89 atoms): 80 to 82 s each on 16 vCPUs (AMD EPYC, Intel Xeon).", "rev-vdW-DF2 force constants of an adsorbate by finite differences in the DFT code (89 atoms): 607 s on 16 vCPUs (AMD EPYC)."]}